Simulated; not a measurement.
{"material": "W₂B on Si(110)", "family": "metallic compounds on silicon and germanium", "design": {"semiconductor": "Si", "face": "(110)", "contact": "W2B"}, "name": "W₂B on Si(110)", "semiconductor": "Si", "semiconductor_face": "(110)", "contact": "W2B", "contact_structure": "relaxed from COD 1511333", "contact_space_group": "I4/mcm", "spin": "none, so any magnetic order is left out", "terminating_element": null, "segregated_element": null, "method": "Periodic cells of alternating semiconductor and contact, each with two interfaces and its own orientation of the contact, which takes the strain. The learned potential PET-MAD chose each cell's endings and arrangement. Our DFT code then relaxed all but the semiconductor's middle in r²SCAN (PAW, 480 eV). A barrier joins r²SCAN's Fermi level to the bulk's HSE06 band edges through the electrostatic potential in that middle, with spin–orbit coupling in the valence edge. It and the interface energy are means of the cell's two interfaces. The interface energy is against the bulk semiconductor and the strained contact, whose strain energy is the learned potential's, at the chemical potentials given, which are in the middle of any range that is left free, and against the pure element for any added atoms. That with no reservoir has each cell at the potentials that favour it least, of those that the two crystals allow. A relaxation has settled once its forces are under 0.12 eV/Å and the next step promises under 0.03 eV, or once they are under 0.35 eV/Å and two steps have gained under 0.03 eV.", "check_against_measurements": {"summary": "This method failed its comparison with measurements on such contacts. Against published barriers of 12 compound contacts on Si and Ge, half of them sputtered nitrides and most with one reading, it was 0.30 eV off (root mean square). The difference between two contacts was 0.36 eV off, which is worse than the 0.26 eV of predicting none, and had the right sign in only 7 of 18 pairs that differ by 0.2 eV or more. Three of the nitrides, including the worst miss, had an amorphous layer at the interface, which the calculation lacks, but it fails without them too. SiGe and interface energies are unchecked. So these values are this method's, and aren't known to be a real contact's.", "properties": {}}, "notes": ["every interface is clean and at 0 K; the search lets the outer 3 to 4 Å of each crystal mix, which for a reactive metal can take up most or all of the contact, as that may be only 11 Å thick", "the search is short and can miss the lowest arrangement, and the barriers have no image lowering or band bending", "the k-mesh is shifted to leave out the zone's centre, so states at a band's very edge aren't sampled; a negative barrier means that the Fermi level lies in the band, and its size is rough", "VASP supplied the band edges' small steps from the k-mesh to the true extrema, and the spin–orbit shift"], "electron_barrier_eV": 0.49, "hole_barrier_eV": 0.63, "hse06_band_gap_eV": 1.12, "interface_energy_J_per_m2": 1.52, "interface_energy_with_no_reservoir_J_per_m2": 1.66, "values_are": "means over the cells", "cells_without_a_result": 0, "barrier_standard_error_eV": 0.08, "barrier_standard_error_is": "from the 0.14 eV by which such a contact's cells usually scatter", "chemical_potentials_against_the_elements_eV": {"Si": 0.0, "W": -0.2, "B": -0.4}, "cells": [{"contact_face": "(001)", "contact_strains_percent": [3.8, -2.2], "area_angstrom2": 62.8, "formula": "B20Si93W48", "electron_barrier_eV": 0.42, "hole_barrier_eV": 0.7, "interface_energy_J_per_m2": 1.33, "k_mesh": [6, 2, 1], "largest_force_eV_per_angstrom": 0.1, "relaxation_settled": true, "thickest_mixed_layer_angstrom": 0.0, "contact_atoms": 68, "contact_atoms_over_3.6_angstrom_from_the_semiconductors": 44, "structure_from_the_learned_potential": {"lattice_angstrom": [[0.0, 5.44, 0.0], [-11.539, 0.0, 0.0], [4.463, -0.543, 42.76]], "species": ["W", "W", "W", "W", "W", "W", "W", "W", "B", "B", "B", "B", "W", "W", "W", "W", "W", "W", "W", "W", "Si", "Si", "Si", "Si", "Si", "Si", "Si", "Si", "Si", "Si", "Si", "Si", "Si", "Si", "Si", "Si", "Si", "Si", "Si", "Si", "Si", "Si", "Si", "Si", "Si", "Si", "Si", "Si", "Si", "Si", "Si", "Si", "Si", "Si", "Si", "Si", "Si", "Si", "Si", "Si", "Si", "Si", "Si", "Si", "Si", "Si", "Si", "Si", "Si", "Si", "Si", "Si", "Si", "Si", "Si", "Si", "Si", "Si", "Si", "Si", "Si", "Si", "Si", "Si", "Si", "Si", "Si", "Si", "Si", "Si", "Si", "Si", "Si", "Si", "Si", "Si", "Si", "Si", "Si", "Si", "Si", "Si", "Si", "Si", "Si", "Si", "Si", "Si", "Si", "Si", "Si", "Si", "Si", "W", "W", "W", "W", "W", "W", "W", "W", "B", "B", "B", "B", "W", "W", "W", "W", "W", "W", "W", "W", "B", "B", "B", "B", "W", "W", "W", "W", "W", "W", "W", "W", "B", "B", "B", "B", "W", "W", "W", "W", "W", "W", "W", "W", "B", "B", "B", "B"], "cartesian_positions_angstrom": [[-9.583, 4.062, -17.859], [-6.69, 3.137, -17.855], [-5.746, 0.422, -17.85], [-8.649, 1.334, -17.848], [-0.937, 3.149, -17.846], [-11.54, 0.423, -17.834], [-3.785, 4.076, -17.828], [-2.861, 1.327, -17.827], [-7.663, 4.96, -16.752], [-4.778, 2.267, -16.75], [-10.524, 2.217, -16.733], [-1.898, 4.973, -16.639], [-11.5, 4.017, -15.533], [-8.635, 3.168, -15.524], [-6.666, 1.294, -15.514], [-5.787, 4.045, -15.501], [-0.85, 1.346, -15.467], [-2.908, 3.17, -15.463], [-3.829, 0.532, -15.443], [-9.507, 0.417, -15.443], [-1.835, 4.873, -14.007], [-10.53, 2.341, -13.947], [-7.616, 4.821, -13.901], [-5.055, 2.162, -13.824], [-4.23, 4.434, -13.542], [-8.193, 1.686, -13.486], [-2.432, 1.663, -13.472], [-11.08, 5.454, -13.471], [-9.57, 2.709, -11.636], [-7.62, 4.053, -11.625], [-5.704, 2.647, -11.517], [-11.486, 4.145, -11.5], [-1.922, 2.77, -11.44], [-3.868, 4.049, -11.293], [-9.604, 1.352, -9.691], [-7.693, 5.409, -9.684], [-5.793, 1.324, -9.607], [-11.527, 5.456, -9.566], [-1.885, 1.386, -9.557], [-3.83, 0.078, -9.522], [-9.602, 2.708, -7.734], [-7.7, 4.088, -7.723], [-5.782, 2.731, -7.708], [-11.513, 4.08, -7.666], [-1.905, 2.744, -7.65], [-3.842, 4.08, -7.664], [-1.917, 1.354, -5.757], [-9.604, 1.367, -5.785], [-5.775, 1.367, -5.779], [0.015, 0.008, -5.757], [-7.693, -0.003, -5.782], [-3.852, 0.009, -5.756], [0.0, 4.08, -3.846], [-7.693, 4.08, -3.846], [-3.846, 4.08, -3.846], [-9.616, 2.72, -3.846], [-5.77, 2.72, -3.846], [-1.923, 2.72, -3.846], [-9.616, 1.36, -1.923], [-5.77, 1.36, -1.923], [-1.923, 1.36, -1.923], [-7.693, 0.0, -1.923], [-3.846, 0.0, -1.923], [0.0, 0.0, -1.923], [-7.693, 4.08, 0.0], [-3.846, 4.08, 0.0], [0.0, 4.08, 0.0], [-5.77, 2.72, 0.0], [-1.923, 2.72, 0.0], [-9.616, 2.72, 0.0], [-5.77, 1.36, 1.923], [-1.923, 1.36, 1.923], [-9.616, 1.36, 1.923], [-3.846, 0.0, 1.923], [0.0, 0.0, 1.923], [-7.693, 0.0, 1.923], [-3.846, 4.08, 3.846], [0.0, 4.08, 3.846], [-7.693, 4.08, 3.846], [-1.923, 2.72, 3.846], [-9.616, 2.72, 3.846], [-5.77, 2.72, 3.846], [-1.948, 1.356, 5.77], [-9.606, 1.343, 5.744], [-5.764, 1.371, 5.791], [-0.014, 0.01, 5.746], [-7.675, -0.006, 5.783], [-3.862, -0.013, 5.796], [-9.604, 2.738, 7.625], [-0.023, 4.046, 7.623], [-1.964, 2.718, 7.693], [-7.67, 4.075, 7.719], [-5.76, 2.694, 7.756], [-3.864, 4.098, 7.763], [-0.027, 0.037, 9.458], [-9.63, 1.309, 9.465], [-1.93, 1.361, 9.619], [-7.703, 0.002, 9.655], [-5.782, 1.342, 9.715], [-3.845, 5.417, 9.757], [-9.658, 2.742, 11.259], [-11.498, 4.171, 11.341], [-1.787, 2.711, 11.536], [-7.808, 4.093, 11.575], [-5.861, 2.72, 11.646], [-3.821, 3.964, 11.659], [-11.322, 5.241, 13.449], [-9.84, 2.147, 13.485], [-5.484, 4.982, 13.519], [-0.894, 1.942, 13.63], [-8.661, 4.43, 13.85], [-6.064, 1.842, 13.875], [-3.18, 4.441, 13.991], [-10.905, 3.479, 15.349], [-1.378, 5.422, 15.426], [-9.88, 0.664, 15.438], [-7.959, 2.578, 15.459], [-4.22, 0.811, 15.509], [-7.067, 5.372, 15.522], [-5.054, 3.471, 15.529], [-2.251, 2.67, 15.557], [-0.28, 1.697, 16.636], [-8.978, 4.373, 16.694], [-3.202, 4.455, 16.759], [-6.086, 1.704, 16.764], [-9.966, 2.598, 17.775], [-10.886, 5.322, 17.799], [-1.28, 3.523, 17.822], [-7.075, 3.518, 17.828], [-5.099, 5.331, 17.849], [-8.004, 0.795, 17.843], [-2.203, 0.816, 17.853], [-4.171, 2.61, 17.888], [-0.306, 1.701, 19.007], [-6.09, 1.704, 19.007], [-3.186, 4.43, 19.007], [-8.98, 4.409, 18.979], [-7.078, 5.335, 20.196], [-1.294, 5.329, 20.197], [-7.991, 2.612, 20.187], [-2.207, 2.619, 20.2], [-9.96, 0.779, 20.178], [-4.187, 0.792, 20.21], [-10.855, 3.505, 20.181], [-5.102, 3.52, 20.212], [-8.972, 4.419, 21.383], [-3.194, 4.421, 21.383], [-0.309, 1.701, 21.357], [-6.088, 1.7, 21.373], [-4.186, 2.61, 22.554], [-9.964, 2.613, 22.553], [-5.101, 5.33, 22.559], [-10.867, 5.341, 22.552], [-7.078, 3.503, 22.554], [-1.296, 3.507, 22.556], [-7.983, 0.794, 22.557], [-2.205, 0.792, 22.555], [-6.094, 1.696, 23.749], [-0.302, 1.704, 23.769], [-8.97, 4.421, 23.711], [-3.196, 4.418, 23.74]]}, "structure_relaxed_in_r2scan": {"lattice_angstrom": [[0.0, 5.44, 0.0], [-11.539, 0.0, 0.0], [4.452, -0.512, 42.776]], "species": ["W", "W", "W", "W", "W", "W", "W", "W", "B", "B", "B", "B", "W", "W", "W", "W", "W", "W", "W", "W", "Si", "Si", "Si", "Si", "Si", "Si", "Si", "Si", "Si", "Si", "Si", "Si", "Si", "Si", "Si", "Si", "Si", "Si", "Si", "Si", "Si", "Si", "Si", "Si", "Si", "Si", "Si", "Si", "Si", "Si", "Si", "Si", "Si", "Si", "Si", "Si", "Si", "Si", "Si", "Si", "Si", "Si", "Si", "Si", "Si", "Si", "Si", "Si", "Si", "Si", "Si", "Si", "Si", "Si", "Si", "Si", "Si", "Si", "Si", "Si", "Si", "Si", "Si", "Si", "Si", "Si", "Si", "Si", "Si", "Si", "Si", "Si", "Si", "Si", "Si", "Si", "Si", "Si", "Si", "Si", "Si", "Si", "Si", "Si", "Si", "Si", "Si", "Si", "Si", "Si", "Si", "Si", "Si", "W", "W", "W", "W", "W", "W", "W", "W", "B", "B", "B", "B", "W", "W", "W", "W", "W", "W", "W", "W", "B", "B", "B", "B", "W", "W", "W", "W", "W", "W", "W", "W", "B", "B", "B", "B", "W", "W", "W", "W", "W", "W", "W", "W", "B", "B", "B", "B"], "cartesian_positions_angstrom": [[-9.575, 4.015, -17.856], [-6.673, 3.116, -17.866], [-5.736, 0.405, -17.856], [-8.655, 1.311, -17.864], [-0.925, 3.145, -17.85], [-11.526, 0.4, -17.85], [-3.76, 4.048, -17.835], [-2.832, 1.296, -17.834], [-7.66, 4.933, -16.741], [-4.767, 2.243, -16.729], [-10.521, 2.189, -16.689], [-1.889, 4.952, -16.608], [-11.505, 3.982, -15.506], [-8.626, 3.149, -15.508], [-6.657, 1.259, -15.522], [-5.795, 4.002, -15.508], [-0.853, 1.31, -15.489], [-2.917, 3.167, -15.449], [-3.832, 0.511, -15.465], [-9.479, 0.382, -15.456], [-1.839, 4.833, -13.928], [-10.517, 2.328, -13.915], [-7.607, 4.793, -13.882], [-5.062, 2.139, -13.82], [-4.291, 4.474, -13.559], [-8.158, 1.676, -13.488], [-2.39, 1.622, -13.483], [-11.07, 5.426, -13.504], [-9.614, 2.698, -11.645], [-7.65, 4.044, -11.621], [-5.722, 2.633, -11.532], [-11.524, 4.197, -11.513], [-1.926, 2.761, -11.46], [-3.875, 4.046, -11.324], [-9.62, 1.364, -9.685], [-7.704, 5.42, -9.687], [-5.798, 1.326, -9.607], [-11.543, 5.471, -9.563], [-1.893, 1.396, -9.559], [-3.832, 0.075, -9.541], [-9.61, 2.711, -7.732], [-7.709, 4.092, -7.73], [-5.785, 2.737, -7.715], [-11.524, 4.081, -7.672], [-1.92, 2.752, -7.654], [-3.851, 4.09, -7.671], [-1.922, 1.358, -5.762], [-9.609, 1.369, -5.785], [-5.78, 1.372, -5.782], [0.011, 0.008, -5.76], [-7.696, -0.003, -5.786], [-3.857, 0.012, -5.758], [0.0, 4.08, -3.846], [-7.693, 4.08, -3.846], [-3.846, 4.08, -3.846], [-9.616, 2.72, -3.846], [-5.77, 2.72, -3.846], [-1.923, 2.72, -3.846], [-9.616, 1.36, -1.923], [-5.77, 1.36, -1.923], [-1.923, 1.36, -1.923], [-7.693, 0.0, -1.923], [-3.846, 0.0, -1.923], [0.0, 0.0, -1.923], [-7.693, 4.08, 0.0], [-3.846, 4.08, 0.0], [0.0, 4.08, 0.0], [-5.77, 2.72, 0.0], [-1.923, 2.72, 0.0], [-9.616, 2.72, 0.0], [-5.77, 1.36, 1.923], [-1.923, 1.36, 1.923], [-9.616, 1.36, 1.923], [-3.846, 0.0, 1.923], [0.0, 0.0, 1.923], [-7.693, 0.0, 1.923], [-3.846, 4.08, 3.846], [0.0, 4.08, 3.846], [-7.693, 4.08, 3.846], [-1.923, 2.72, 3.846], [-9.616, 2.72, 3.846], [-5.77, 2.72, 3.846], [-1.948, 1.356, 5.773], [-9.606, 1.341, 5.746], [-5.762, 1.372, 5.791], [-0.013, 0.007, 5.752], [-7.673, -0.007, 5.784], [-3.861, -0.014, 5.794], [-9.601, 2.734, 7.628], [-0.02, 4.037, 7.628], [-1.963, 2.717, 7.697], [-7.67, 4.071, 7.718], [-5.756, 2.697, 7.753], [-3.861, 4.103, 7.763], [-0.02, 0.029, 9.462], [-9.628, 1.308, 9.471], [-1.916, 1.356, 9.62], [-7.698, 0.003, 9.644], [-5.78, 1.349, 9.71], [-3.84, 5.424, 9.75], [-9.648, 2.736, 11.271], [-11.49, 4.176, 11.36], [-1.785, 2.716, 11.531], [-7.798, 4.103, 11.572], [-5.851, 2.72, 11.644], [-3.81, 3.984, 11.659], [-11.3, 5.26, 13.458], [-9.843, 2.13, 13.493], [-5.5, 5.007, 13.552], [-0.87, 1.958, 13.614], [-8.648, 4.44, 13.824], [-6.065, 1.851, 13.862], [-3.188, 4.441, 13.947], [-10.88, 3.482, 15.373], [-1.383, 5.434, 15.411], [-9.853, 0.661, 15.455], [-7.953, 2.6, 15.453], [-4.213, 0.819, 15.502], [-7.071, 5.386, 15.515], [-5.044, 3.452, 15.504], [-2.236, 2.677, 15.537], [-0.28, 1.705, 16.579], [-8.99, 4.367, 16.697], [-3.195, 4.471, 16.696], [-6.08, 1.706, 16.739], [-9.98, 2.593, 17.789], [-10.902, 5.35, 17.81], [-1.283, 3.513, 17.821], [-7.077, 3.522, 17.821], [-5.078, 5.334, 17.839], [-8.0, 0.785, 17.837], [-2.183, 0.812, 17.837], [-4.171, 2.638, 17.866], [-0.308, 1.71, 19.056], [-6.092, 1.708, 18.974], [-3.188, 4.439, 19.016], [-8.988, 4.41, 18.962], [-7.078, 5.343, 20.195], [-1.308, 5.329, 20.197], [-7.993, 2.625, 20.192], [-2.219, 2.624, 20.195], [-9.945, 0.778, 20.192], [-4.206, 0.792, 20.2], [-10.856, 3.524, 20.18], [-5.114, 3.507, 20.208], [-8.972, 4.425, 21.425], [-3.202, 4.424, 21.377], [-0.309, 1.707, 21.327], [-6.092, 1.707, 21.398], [-4.178, 2.622, 22.562], [-9.969, 2.611, 22.564], [-5.087, 5.338, 22.562], [-10.884, 5.353, 22.562], [-7.063, 3.516, 22.561], [-1.289, 3.503, 22.552], [-7.985, 0.804, 22.565], [-2.205, 0.789, 22.556], [-6.097, 1.702, 23.738], [-0.3, 1.712, 23.795], [-8.974, 4.431, 23.692], [-3.193, 4.425, 23.764]]}}, {"contact_face": "(101)", "contact_strains_percent": [5.1, -2.2], "area_angstrom2": 41.8, "formula": "B12Si52W28", "electron_barrier_eV": 0.51, "hole_barrier_eV": 0.61, "interface_energy_J_per_m2": 1.35, "k_mesh": [6, 4, 1], "largest_force_eV_per_angstrom": 0.109, "relaxation_settled": true, "thickest_mixed_layer_angstrom": 0.0, "contact_atoms": 40, "contact_atoms_over_3.6_angstrom_from_the_semiconductors": 22, "structure_from_the_learned_potential": {"lattice_angstrom": [[0.0, 5.44, 0.0], [-7.693, 0.0, 0.0], [-0.75, -0.024, 36.668]], "species": ["W", "W", "B", "B", "W", "W", "B", "W", "W", "W", "W", "Si", "Si", "Si", "Si", "Si", "Si", "Si", "Si", "Si", "Si", "Si", "Si", "Si", "Si", "Si", "Si", "Si", "Si", "Si", "Si", "Si", "Si", "Si", "Si", "Si", "Si", "Si", "Si", "Si", "Si", "Si", "Si", "Si", "Si", "Si", "Si", "Si", "Si", "Si", "Si", "Si", "Si", "Si", "Si", "Si", "Si", "Si", "Si", "Si", "Si", "Si", "Si", "W", "W", "W", "B", "W", "W", "W", "B", "B", "W", "W", "W", "W", "B", "B", "W", "W", "W", "W", "B", "B", "W", "W", "W", "W", "B", "B", "W", "W"], "cartesian_positions_angstrom": [[-4.632, 3.462, -16.048], [-0.856, 0.77, -16.0], [-6.852, 4.389, -15.696], [-3.069, 1.685, -15.629], [-5.378, 0.818, -15.487], [-1.548, 3.517, -15.393], [-5.463, 4.398, -14.174], [-3.176, 5.284, -14.134], [-6.848, 2.599, -14.144], [-7.536, 5.297, -13.733], [-3.886, 2.656, -13.572], [-1.516, 1.701, -13.483], [-5.35, 0.686, -12.847], [-3.769, 4.403, -11.676], [-0.057, 4.06, -11.587], [-5.694, 2.815, -11.579], [-2.036, 2.818, -11.376], [-7.665, 5.445, -9.65], [-5.752, 1.392, -9.657], [-1.921, 1.339, -9.586], [-3.85, 0.029, -9.579], [-7.681, 4.106, -7.703], [-5.775, 2.725, -7.707], [-1.903, 2.723, -7.683], [-3.843, 4.06, -7.695], [-5.767, 1.365, -5.778], [-1.917, 1.361, -5.765], [-3.845, 0.002, -5.776], [0.006, 0.004, -5.767], [-3.846, 4.08, -3.846], [0.0, 4.08, -3.846], [-1.923, 2.72, -3.846], [-5.77, 2.72, -3.846], [-1.923, 1.36, -1.923], [-5.77, 1.36, -1.923], [0.0, 0.0, -1.923], [-3.846, 0.0, -1.923], [0.0, 4.08, 0.0], [-3.846, 4.08, 0.0], [-5.77, 2.72, 0.0], [-1.923, 2.72, 0.0], [-5.77, 1.36, 1.923], [-1.923, 1.36, 1.923], [-3.846, 0.0, 1.923], [0.0, 0.0, 1.923], [-3.846, 4.08, 3.846], [0.0, 4.08, 3.846], [-1.923, 2.72, 3.846], [-5.77, 2.72, 3.846], [-1.932, 1.375, 5.777], [-5.769, 1.333, 5.764], [-0.016, -0.002, 5.762], [-3.84, -0.006, 5.78], [-7.691, 4.048, 7.661], [-5.766, 2.735, 7.652], [-3.863, 4.098, 7.731], [-1.95, 2.713, 7.722], [-7.568, 0.084, 9.451], [-3.913, 0.079, 9.652], [-1.857, 1.326, 9.657], [-5.824, 1.661, 9.746], [-4.257, 3.386, 10.918], [-0.408, 4.396, 11.554], [-5.73, 5.352, 11.646], [-2.074, 2.547, 11.808], [-2.764, 5.303, 12.217], [-4.153, 1.659, 12.241], [-6.438, 2.543, 12.209], [-0.367, 0.77, 13.464], [-4.226, 3.51, 13.56], [-6.526, 4.381, 13.713], [-2.742, 1.645, 13.782], [-1.06, 3.472, 14.072], [-4.977, 0.724, 14.118], [-2.576, 5.307, 15.272], [-6.45, 2.592, 15.281], [-1.01, 1.669, 15.567], [-4.84, 4.377, 15.639], [-3.292, 2.572, 15.886], [-7.163, 5.304, 15.849], [-4.826, 0.75, 17.081], [-0.987, 3.471, 17.088], [-3.254, 4.392, 17.375], [-7.093, 1.672, 17.378], [-5.534, 3.476, 17.657], [-1.68, 0.759, 17.652], [-3.204, 2.581, 18.894], [-7.077, 5.289, 18.856], [-1.674, 4.389, 19.16], [-5.542, 1.657, 19.088], [-3.916, 5.315, 19.461], [-0.095, 2.59, 19.473]]}, "structure_relaxed_in_r2scan": {"lattice_angstrom": [[0.0, 5.44, 0.0], [-7.693, 0.0, 0.0], [-0.756, -0.034, 36.647]], "species": ["W", "W", "B", "B", "W", "W", "B", "W", "W", "W", "W", "Si", "Si", "Si", "Si", "Si", "Si", "Si", "Si", "Si", "Si", "Si", "Si", "Si", "Si", "Si", "Si", "Si", "Si", "Si", "Si", "Si", "Si", "Si", "Si", "Si", "Si", "Si", "Si", "Si", "Si", "Si", "Si", "Si", "Si", "Si", "Si", "Si", "Si", "Si", "Si", "Si", "Si", "Si", "Si", "Si", "Si", "Si", "Si", "Si", "Si", "Si", "Si", "W", "W", "W", "B", "W", "W", "W", "B", "B", "W", "W", "W", "W", "B", "B", "W", "W", "W", "W", "B", "B", "W", "W", "W", "W", "B", "B", "W", "W"], "cartesian_positions_angstrom": [[-4.623, 3.469, -16.052], [-0.841, 0.786, -16.0], [-6.813, 4.408, -15.654], [-3.025, 1.708, -15.586], [-5.347, 0.842, -15.491], [-1.499, 3.563, -15.395], [-5.458, 4.404, -14.168], [-3.177, 5.281, -14.137], [-6.852, 2.616, -14.115], [-7.542, 5.353, -13.724], [-3.909, 2.685, -13.555], [-1.544, 1.76, -13.516], [-5.337, 0.697, -12.846], [-3.798, 4.424, -11.669], [-0.111, 4.058, -11.623], [-5.696, 2.806, -11.581], [-2.073, 2.782, -11.409], [-7.673, 5.416, -9.671], [-5.764, 1.381, -9.66], [-1.934, 1.322, -9.6], [-3.861, 0.008, -9.562], [-7.688, 4.104, -7.708], [-5.79, 2.713, -7.704], [-1.902, 2.713, -7.695], [-3.85, 4.037, -7.692], [-5.772, 1.355, -5.777], [-1.92, 1.358, -5.77], [-3.846, -0.007, -5.781], [0.001, -0.003, -5.768], [-3.846, 4.08, -3.846], [0.0, 4.08, -3.846], [-1.923, 2.72, -3.846], [-5.77, 2.72, -3.846], [-1.923, 1.36, -1.923], [-5.77, 1.36, -1.923], [0.0, 0.0, -1.923], [-3.846, 0.0, -1.923], [0.0, 4.08, 0.0], [-3.846, 4.08, 0.0], [-5.77, 2.72, 0.0], [-1.923, 2.72, 0.0], [-5.77, 1.36, 1.923], [-1.923, 1.36, 1.923], [-3.846, 0.0, 1.923], [0.0, 0.0, 1.923], [-3.846, 4.08, 3.846], [0.0, 4.08, 3.846], [-1.923, 2.72, 3.846], [-5.77, 2.72, 3.846], [-1.926, 1.378, 5.781], [-5.762, 1.32, 5.762], [-0.015, -0.009, 5.772], [-3.827, -0.011, 5.779], [-7.679, 4.035, 7.677], [-5.754, 2.718, 7.64], [-3.85, 4.091, 7.733], [-1.939, 2.688, 7.743], [-7.542, 0.047, 9.492], [-3.911, 0.069, 9.66], [-1.807, 1.327, 9.695], [-5.807, 1.687, 9.744], [-4.273, 3.394, 10.924], [-0.372, 4.458, 11.591], [-5.702, 5.384, 11.63], [-2.068, 2.609, 11.804], [-2.76, 5.311, 12.195], [-4.154, 1.659, 12.245], [-6.433, 2.535, 12.214], [-0.419, 0.818, 13.472], [-4.265, 3.536, 13.57], [-6.588, 4.403, 13.66], [-2.797, 1.662, 13.732], [-1.074, 3.479, 14.08], [-4.986, 0.722, 14.13], [-2.61, 5.344, 15.27], [-6.46, 2.627, 15.28], [-0.982, 1.683, 15.587], [-4.82, 4.39, 15.654], [-3.276, 2.58, 15.874], [-7.144, 5.32, 15.824], [-4.842, 0.759, 17.079], [-0.992, 3.484, 17.086], [-3.252, 4.407, 17.359], [-7.102, 1.687, 17.374], [-5.52, 3.479, 17.646], [-1.676, 0.764, 17.638], [-3.22, 2.596, 18.901], [-7.089, 5.295, 18.854], [-1.697, 4.4, 19.135], [-5.548, 1.668, 19.071], [-3.906, 5.343, 19.446], [-0.063, 2.622, 19.457]]}}, {"contact_face": "(301)", "contact_strains_percent": [0.4, -2.2], "area_angstrom2": 83.7, "formula": "B26Si103W56", "electron_barrier_eV": 0.54, "hole_barrier_eV": 0.58, "interface_energy_J_per_m2": 1.89, "k_mesh": [6, 2, 1], "largest_force_eV_per_angstrom": 0.11, "relaxation_settled": true, "thickest_mixed_layer_angstrom": 0.0, "contact_atoms": 82, "contact_atoms_over_3.6_angstrom_from_the_semiconductors": 50, "structure_from_the_learned_potential": {"lattice_angstrom": [[0.0, 5.44, 0.0], [-15.386, 0.0, 0.0], [-5.876, -2.598, 36.04]], "species": ["B", "B", "W", "W", "W", "W", "B", "B", "W", "W", "W", "W", "B", "B", "W", "W", "W", "W", "B", "B", "W", "W", "W", "W", "Si", "Si", "Si", "Si", "Si", "Si", "Si", "Si", "Si", "Si", "Si", "Si", "Si", "Si", "Si", "Si", "Si", "Si", "Si", "Si", "Si", "Si", "Si", "Si", "Si", "Si", "Si", "Si", "Si", "Si", "Si", "Si", "Si", "Si", "Si", "Si", "Si", "Si", "Si", "Si", "Si", "Si", "Si", "Si", "Si", "Si", "Si", "Si", "Si", "Si", "Si", "Si", "Si", "Si", "Si", "Si", "Si", "Si", "Si", "Si", "Si", "Si", "Si", "Si", "Si", "Si", "Si", "Si", "Si", "Si", "Si", "Si", "Si", "Si", "Si", "Si", "Si", "Si", "Si", "Si", "Si", "Si", "Si", "Si", "Si", "Si", "Si", "Si", "Si", "Si", "Si", "Si", "Si", "Si", "Si", "Si", "Si", "Si", "Si", "Si", "Si", "Si", "Si", "W", "W", "W", "W", "B", "B", "W", "W", "W", "W", "B", "B", "W", "W", "W", "W", "B", "B", "W", "W", "W", "W", "B", "B", "W", "W", "W", "W", "B", "B", "W", "W", "W", "W", "B", "B", "W", "W", "W", "W", "B", "B", "W", "W", "W", "W", "B", "B", "W", "W", "W", "W", "B", "B", "W", "W", "W", "W"], "cartesian_positions_angstrom": [[-3.502, 1.121, -15.552], [-11.215, 3.795, -15.512], [-15.093, 0.218, -15.083], [-7.379, 2.966, -15.048], [-2.199, 4.701, -14.978], [-9.896, 1.963, -14.974], [-13.77, 3.803, -14.53], [-6.097, 1.126, -14.494], [-12.169, 0.099, -14.207], [-4.493, 2.915, -14.192], [-9.573, 4.721, -14.137], [-1.893, 2.058, -14.12], [-0.276, 3.8, -13.932], [-7.885, 1.141, -13.795], [-4.128, 0.257, -13.423], [-11.815, 2.927, -13.262], [-14.416, 1.966, -13.263], [-6.655, 4.707, -13.225], [-10.485, 1.042, -12.937], [-2.761, 3.921, -12.804], [-14.258, 4.682, -12.386], [-6.187, 2.025, -12.271], [-8.994, 2.753, -12.281], [-1.294, 0.312, -12.159], [-8.633, 0.234, -11.968], [-0.949, 3.091, -11.931], [-3.444, 2.047, -11.83], [-12.392, 0.789, -11.826], [-4.676, 4.112, -11.556], [-13.143, 2.976, -11.019], [-10.864, 3.687, -10.96], [-7.26, 3.868, -10.869], [-15.15, 5.358, -9.974], [-2.142, 1.147, -9.89], [-9.522, 1.678, -9.774], [-5.815, 1.424, -9.718], [-11.321, 0.154, -9.587], [-4.08, 5.28, -9.536], [-13.399, 1.375, -9.377], [-7.681, 0.111, -9.326], [-1.917, 2.607, -7.922], [-0.021, 4.064, -7.923], [-5.798, 2.695, -7.709], [-9.595, 2.797, -7.668], [-11.494, 4.174, -7.64], [-3.849, 3.966, -7.662], [-13.427, 2.814, -7.578], [-7.681, 4.108, -7.518], [-13.497, 1.36, -5.744], [-9.615, 1.388, -5.77], [-5.744, 1.346, -5.775], [-1.905, 1.367, -5.853], [-11.542, 0.056, -5.724], [-7.689, 0.05, -5.678], [-3.815, -0.028, -5.789], [-0.024, -0.05, -5.874], [-11.539, 4.08, -3.846], [-7.693, 4.08, -3.846], [-3.846, 4.08, -3.846], [0.0, 4.08, -3.846], [-9.616, 2.72, -3.846], [-5.77, 2.72, -3.846], [-1.923, 2.72, -3.846], [-13.462, 2.72, -3.846], [-9.616, 1.36, -1.923], [-5.77, 1.36, -1.923], [-1.923, 1.36, -1.923], [-13.462, 1.36, -1.923], [-7.693, 0.0, -1.923], [-3.846, 0.0, -1.923], [0.0, 0.0, -1.923], [-11.539, 0.0, -1.923], [-7.693, 4.08, 0.0], [-3.846, 4.08, 0.0], [0.0, 4.08, 0.0], [-11.539, 4.08, 0.0], [-5.77, 2.72, 0.0], [-1.923, 2.72, 0.0], [-13.462, 2.72, 0.0], [-9.616, 2.72, 0.0], [-5.77, 1.36, 1.923], [-1.923, 1.36, 1.923], [-13.462, 1.36, 1.923], [-9.616, 1.36, 1.923], [-3.846, 0.0, 1.923], [0.0, 0.0, 1.923], [-11.539, 0.0, 1.923], [-7.693, 0.0, 1.923], [-3.846, 4.08, 3.846], [0.0, 4.08, 3.846], [-11.539, 4.08, 3.846], [-7.693, 4.08, 3.846], [-1.923, 2.72, 3.846], [-13.462, 2.72, 3.846], [-9.616, 2.72, 3.846], [-5.77, 2.72, 3.846], [-1.951, 1.353, 5.764], [-13.455, 1.364, 5.752], [-9.592, 1.381, 5.795], [-5.786, 1.358, 5.833], [-0.011, 0.064, 5.648], [-11.528, 0.025, 5.755], [-7.679, -0.046, 5.87], [-3.876, -0.022, 5.773], [-0.006, 4.116, 7.468], [-3.844, 3.98, 7.637], [-9.644, 2.818, 7.687], [-13.514, 2.776, 7.622], [-11.62, 4.117, 7.678], [-1.894, 2.726, 7.674], [-7.639, 4.043, 7.895], [-5.76, 2.594, 7.886], [-15.359, 0.172, 9.226], [-9.671, 1.228, 9.366], [-3.581, 5.314, 9.493], [-11.742, 0.174, 9.486], [-1.844, 1.458, 9.666], [-13.537, 1.703, 9.728], [-5.543, 1.154, 9.85], [-7.886, 5.269, 9.944], [-0.371, 3.944, 10.789], [-2.842, 4.154, 11.447], [-10.032, 1.563, 11.582], [-12.003, 4.702, 11.651], [-6.678, 3.13, 11.683], [-4.206, 2.146, 11.724], [-14.378, 0.323, 11.808], [-6.338, 0.343, 12.158], [-1.356, 2.08, 12.218], [-13.99, 2.864, 12.192], [-8.774, 4.742, 12.358], [-5.028, 4.019, 12.846], [-12.651, 1.188, 12.858], [-0.913, 4.876, 13.156], [-11.209, 2.987, 13.18], [-8.438, 2.244, 13.305], [-3.493, 0.331, 13.259], [-6.916, 4.015, 13.622], [-14.948, 1.265, 13.652], [-10.811, 0.33, 13.87], [-3.106, 3.084, 14.014], [-5.651, 2.137, 14.06], [-13.406, 4.825, 14.094], [-1.69, 1.242, 14.479], [-9.551, 3.931, 14.543], [-0.233, 3.048, 14.894], [-13.063, 2.147, 14.939], [-7.911, 0.262, 14.898], [-5.335, 4.904, 14.977], [-11.448, 3.952, 15.266], [-3.795, 1.254, 15.345], [-15.291, 0.344, 15.766], [-7.598, 3.072, 15.76], [-10.133, 2.087, 15.799], [-2.418, 4.86, 15.833], [-13.968, 3.943, 16.289], [-6.253, 1.234, 16.274], [-9.801, 4.897, 16.654], [-2.094, 2.181, 16.664], [-12.369, 0.266, 16.627], [-4.671, 3.003, 16.658], [-8.212, 1.223, 17.034], [-0.508, 3.942, 17.049], [-12.043, 3.067, 17.459], [-4.342, 0.345, 17.496], [-6.877, 4.825, 17.588], [-14.566, 2.106, 17.587], [-10.727, 1.23, 18.016], [-3.021, 3.941, 18.028], [-6.548, 2.176, 18.411], [-14.232, 4.898, 18.426], [-9.133, 2.999, 18.368], [-1.434, 0.271, 18.394], [-4.932, 3.93, 18.779], [-12.646, 1.228, 18.774], [-8.807, 0.362, 19.208], [-1.105, 3.059, 19.222], [-3.627, 2.09, 19.334], [-11.327, 4.835, 19.334], [-7.508, 3.95, 19.769], [-15.168, 1.216, 19.763], [-3.302, 4.878, 20.179], [-11.008, 2.21, 20.154], [-5.881, 0.246, 20.081], [-13.586, 2.993, 20.124]]}, "structure_relaxed_in_r2scan": {"lattice_angstrom": [[0.0, 5.44, 0.0], [-15.386, 0.0, 0.0], [-5.739, -2.592, 36.066]], "species": ["B", "B", "W", "W", "W", "W", "B", "B", "W", "W", "W", "W", "B", "B", "W", "W", "W", "W", "B", "B", "W", "W", "W", "W", "Si", "Si", "Si", "Si", "Si", "Si", "Si", "Si", "Si", "Si", "Si", "Si", "Si", "Si", "Si", "Si", "Si", "Si", "Si", "Si", "Si", "Si", "Si", "Si", "Si", "Si", "Si", "Si", "Si", "Si", "Si", "Si", "Si", "Si", "Si", "Si", "Si", "Si", "Si", "Si", "Si", "Si", "Si", "Si", "Si", "Si", "Si", "Si", "Si", "Si", "Si", "Si", "Si", "Si", "Si", "Si", "Si", "Si", "Si", "Si", "Si", "Si", "Si", "Si", "Si", "Si", "Si", "Si", "Si", "Si", "Si", "Si", "Si", "Si", "Si", "Si", "Si", "Si", "Si", "Si", "Si", "Si", "Si", "Si", "Si", "Si", "Si", "Si", "Si", "Si", "Si", "Si", "Si", "Si", "Si", "Si", "Si", "Si", "Si", "Si", "Si", "Si", "Si", "W", "W", "W", "W", "B", "B", "W", "W", "W", "W", "B", "B", "W", "W", "W", "W", "B", "B", "W", "W", "W", "W", "B", "B", "W", "W", "W", "W", "B", "B", "W", "W", "W", "W", "B", "B", "W", "W", "W", "W", "B", "B", "W", "W", "W", "W", "B", "B", "W", "W", "W", "W", "B", "B", "W", "W", "W", "W"], "cartesian_positions_angstrom": [[-3.648, 1.125, -15.51], [-11.346, 3.792, -15.477], [-15.138, 0.226, -15.087], [-7.419, 2.954, -15.06], [-2.255, 4.726, -14.992], [-9.942, 1.99, -14.991], [-13.796, 3.796, -14.548], [-6.099, 1.13, -14.514], [-12.242, 0.1, -14.214], [-4.542, 2.911, -14.202], [-9.63, 4.724, -14.19], [-1.942, 2.054, -14.13], [-0.363, 3.817, -13.911], [-7.948, 1.16, -13.769], [-4.193, 0.222, -13.422], [-11.873, 2.896, -13.282], [-14.478, 1.979, -13.255], [-6.727, 4.713, -13.249], [-10.53, 1.019, -12.96], [-2.813, 3.881, -12.828], [-14.297, 4.673, -12.386], [-6.229, 2.04, -12.277], [-9.077, 2.72, -12.253], [-1.348, 0.264, -12.246], [-8.73, 0.16, -11.992], [-1.013, 3.053, -11.905], [-3.543, 1.999, -11.836], [-12.447, 0.789, -11.823], [-4.715, 4.076, -11.562], [-13.181, 2.977, -11.014], [-10.933, 3.712, -11.01], [-7.335, 3.874, -10.888], [-15.209, 5.359, -9.983], [-2.109, 1.166, -9.891], [-9.516, 1.632, -9.795], [-5.85, 1.411, -9.731], [-11.369, 0.154, -9.563], [-4.093, 5.276, -9.57], [-13.446, 1.366, -9.366], [-7.693, 0.076, -9.304], [-1.922, 2.608, -7.889], [-0.046, 4.087, -7.912], [-5.793, 2.675, -7.718], [-9.591, 2.751, -7.69], [-11.47, 4.178, -7.63], [-3.856, 3.981, -7.673], [-13.434, 2.848, -7.592], [-7.689, 4.08, -7.498], [-13.489, 1.377, -5.756], [-9.615, 1.379, -5.765], [-5.743, 1.342, -5.776], [-1.9, 1.359, -5.833], [-11.539, 0.056, -5.716], [-7.684, 0.045, -5.674], [-3.812, -0.03, -5.787], [-0.016, -0.039, -5.867], [-11.539, 4.08, -3.846], [-7.693, 4.08, -3.846], [-3.846, 4.08, -3.846], [0.0, 4.08, -3.846], [-9.616, 2.72, -3.846], [-5.77, 2.72, -3.846], [-1.923, 2.72, -3.846], [-13.462, 2.72, -3.846], [-9.616, 1.36, -1.923], [-5.77, 1.36, -1.923], [-1.923, 1.36, -1.923], [-13.462, 1.36, -1.923], [-7.693, 0.0, -1.923], [-3.846, 0.0, -1.923], [0.0, 0.0, -1.923], [-11.539, 0.0, -1.923], [-7.693, 4.08, 0.0], [-3.846, 4.08, 0.0], [0.0, 4.08, 0.0], [-11.539, 4.08, 0.0], [-5.77, 2.72, 0.0], [-1.923, 2.72, 0.0], [-13.462, 2.72, 0.0], [-9.616, 2.72, 0.0], [-5.77, 1.36, 1.923], [-1.923, 1.36, 1.923], [-13.462, 1.36, 1.923], [-9.616, 1.36, 1.923], [-3.846, 0.0, 1.923], [0.0, 0.0, 1.923], [-11.539, 0.0, 1.923], [-7.693, 0.0, 1.923], [-3.846, 4.08, 3.846], [0.0, 4.08, 3.846], [-11.539, 4.08, 3.846], [-7.693, 4.08, 3.846], [-1.923, 2.72, 3.846], [-13.462, 2.72, 3.846], [-9.616, 2.72, 3.846], [-5.77, 2.72, 3.846], [-1.958, 1.365, 5.776], [-13.455, 1.338, 5.726], [-9.593, 1.392, 5.807], [-5.792, 1.366, 5.824], [-0.021, 0.063, 5.641], [-11.523, 0.02, 5.761], [-7.682, -0.037, 5.865], [-3.881, -0.014, 5.769], [0.002, 4.097, 7.446], [-3.837, 4.016, 7.658], [-9.646, 2.842, 7.699], [-13.527, 2.717, 7.605], [-11.649, 4.086, 7.662], [-1.896, 2.726, 7.698], [-7.643, 4.092, 7.908], [-5.762, 2.634, 7.854], [-15.323, 0.148, 9.2], [-9.675, 1.262, 9.389], [-3.548, 5.343, 9.531], [-11.726, 0.141, 9.462], [-1.778, 1.462, 9.682], [-13.514, 1.688, 9.724], [-5.53, 1.251, 9.862], [-7.838, 5.342, 9.957], [-0.238, 3.976, 10.806], [-2.834, 4.153, 11.485], [-10.102, 1.449, 11.628], [-11.822, 4.665, 11.636], [-6.625, 3.148, 11.733], [-4.093, 2.103, 11.737], [-14.315, 0.35, 11.832], [-6.274, 0.32, 12.205], [-1.301, 2.144, 12.194], [-13.854, 2.856, 12.166], [-8.742, 4.738, 12.351], [-4.825, 3.992, 12.755], [-12.424, 1.226, 12.8], [-0.832, 4.858, 13.159], [-11.062, 3.031, 13.255], [-8.403, 2.18, 13.266], [-3.38, 0.338, 13.31], [-7.046, 3.995, 13.726], [-14.955, 1.288, 13.671], [-10.704, 0.3, 13.992], [-3.019, 3.049, 14.077], [-5.603, 2.161, 14.048], [-13.302, 4.86, 14.059], [-1.489, 1.259, 14.426], [-9.315, 3.928, 14.55], [-0.139, 3.082, 14.946], [-13.006, 2.137, 14.901], [-7.826, 0.309, 14.96], [-5.285, 4.857, 14.926], [-11.51, 3.943, 15.346], [-3.874, 1.251, 15.404], [-15.2, 0.302, 15.797], [-7.51, 3.018, 15.828], [-10.059, 2.121, 15.828], [-2.356, 4.896, 15.823], [-13.725, 3.962, 16.225], [-6.009, 1.24, 16.226], [-9.744, 4.873, 16.655], [-2.032, 2.153, 16.623], [-12.283, 0.323, 16.682], [-4.574, 3.055, 16.708], [-8.288, 1.225, 17.113], [-0.598, 3.952, 17.119], [-11.961, 3.048, 17.509], [-4.253, 0.319, 17.534], [-6.808, 4.887, 17.583], [-14.502, 2.169, 17.561], [-10.524, 1.236, 18.001], [-2.804, 3.946, 18.0], [-6.481, 2.172, 18.386], [-14.172, 4.883, 18.39], [-9.041, 3.038, 18.433], [-1.34, 0.314, 18.437], [-4.953, 3.941, 18.831], [-12.678, 1.231, 18.824], [-8.708, 0.35, 19.253], [-1.006, 3.039, 19.262], [-3.544, 2.13, 19.343], [-11.253, 4.874, 19.333], [-7.323, 3.961, 19.755], [-14.97, 1.222, 19.729], [-3.23, 4.869, 20.176], [-10.939, 2.188, 20.149], [-5.789, 0.279, 20.11], [-13.486, 3.015, 20.156]]}}], "notes_on_the_results": {"notes": ["the search could add or remove atoms at the chemical potentials given, as if from a reservoir, and the interface energy includes what that gained; had the two crystals been their only source, with pure elements left over, the same cells would give 1.66 J/m², or less if those elements reacted in turn"]}, "run_times": ["structure search with the learned potential PET-MAD, 3 runs (92 to 185 atoms): 640 to 822 s each on 16 vCPUs (AMD EPYC, Intel Xeon).", "r²SCAN relaxation in our DFT code, 3 runs (92 to 185 atoms): 83 to 861 s each on 16 vCPUs (AMD EPYC, Intel Xeon).", "r²SCAN single point in our DFT code (161 atoms): 807 s on 16 vCPUs (AMD EPYC).", "r²SCAN single point in our DFT code, 2 runs (92 to 185 atoms): 59 to 135 s each on 16 vCPUs (AMD EPYC)."]}